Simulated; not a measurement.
{"formula": "WMo3Se4S4", "space_group": "P3m1", "property": "Bader charges", "method": {"name": "r²SCAN+rVV10, with Bader's analysis of the density", "program": "our DFT code", "known_error": "In our tests on over 100 crystals, our DFT code's and VASP's mean charges of an element differed by 0.01 e in the median, and by about 0.3 e at most, in perchlorates, where our DFT code's match a calculation with all the electrons."}, "notes": ["Sites are numbered by element in the order of the structure's list, and are given only where an element's atoms differ by 0.05 e or more.", "A Bader charge is not an oxidation state: in a salt it's usually smaller, and in an alloy it also counts how the atoms share the space.", "Our own script averages the atoms' charges, and gives any maximum of the density on a bond between two like atoms of a non-metal or metalloid to those atoms.", "The values leave out spin–orbit coupling.", "The remaining notes are on the crystal's structure and ground state.", "With spin–orbit coupling a gap in r²SCAN+rVV10 is usually too narrow, so it needn't be nearer the real one than the gap without."], "caution": "The crystal's structure or ground state is in some doubt; see the notes after the results.", "values": {"mean_charges_e": {"W": 1.15, "Mo": 1.23, "Se": -0.54, "S": -0.67}, "charges_of_unlike_sites_e": {"Mo1": 1.33, "Mo2": 1.33, "Mo3": 1.03, "Se1": -0.51, "Se2": -0.52, "Se3": -0.56, "Se4": -0.57}, "mean_basin_volumes_Å3": {"W": 13.9, "Mo": 13.0, "Se": 23.2, "S": 21.6}}, "structure": {"cell": {"a": 3.236, "c": 25.564}, "sites": [["W", "1a", 0, 0, 0], ["Mo", "1a", 0, 0, 0.4912], ["Mo", "1b", "1/3", "2/3", 0.25], ["Mo", "1b", "1/3", "2/3", 0.7409], ["Se", "1a", 0, 0, 0.6751], ["Se", "1a", 0, 0, 0.8067], ["Se", "1b", "1/3", "2/3", 0.0661], ["Se", "1b", "1/3", "2/3", 0.9339], ["S", "1a", 0, 0, 0.1899], ["S", "1a", 0, 0, 0.3101], ["S", "1b", "1/3", "2/3", 0.4311], ["S", "1b", "1/3", "2/3", 0.5513]], "relaxed_in": "r²SCAN+rVV10", "starting_structure": "a calculated one from the Alexandria database"}, "ground_state": {"method": "r²SCAN+rVV10", "program": "our DFT code", "energy_above_hull_meV_per_atom": 29, "magnetic_order": "none"}, "notes_on_the_results": {"notes": ["The remaining notes are on the crystal's structure and ground state.", "Another structure of this formula, one from the Materials Project in space group P3m1 too but with its atoms arranged differently, lies 15 meV per atom below the crystal.", "At its size, the gap in r²SCAN+rVV10 is typically 20 to 40% too narrow, by our tests, and can be under half the real one."]}, "run_times": {"this_property": ["Our DFT code, r²SCAN+rVV10 single point with Bader charges (12 atoms, 225 k-points): 33 s on 4 vCPUs (AMD EPYC)."]}}